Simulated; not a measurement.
{"formula": "Y4SbTe2Se", "space_group": "P2/m", "property": "relaxed structure and formation energy", "method": {"name": "r²SCAN+rVV10", "program": "dft"}, "notes": ["A learned potential took the relaxation's first steps, and DFT finished it. No distortion of lower symmetry was looked for, except any that an order of spins or orbitals brings, so the crystal may be unstable against one.", "The values with spin–orbit coupling rest on a further run, with no atom moved. All the others leave it out.", "The hull is built from a list of measured and predicted phases of these elements, in the same method. Most of those were relaxed by a learned potential and then loosely by DFT, which in a few left the potential's cell as it was.", "In our tests the cohesive energies of 22 transition metals missed by 0.4 eV per atom on average, and a compound carries its elements' errors in proportion.", "The states at the Fermi level are averaged over about 0.1 eV.", "A label such as Y1 counts that element's sites, in the structure's order.", "Our list of phases has no other structure of this formula, so none was compared."], "values": {"formation_energy_eV_per_atom": -1.655, "energy_above_hull_meV_per_atom": 33, "cohesive_energy_eV_per_atom": 5.14, "band_gap_eV": 0.0, "states_at_fermi_level_per_eV_per_atom": 0.43, "unenhanced_sommerfeld_coefficient_mJ_per_K2_per_mol_of_atoms": 1.01, "density_g_per_cm3": 6.05, "volume_Å3_per_atom": 27.82, "magnetic_order": "none", "formation_energy_with_spin_orbit_eV_per_atom": -1.651, "band_gap_with_spin_orbit_eV": 0.0, "states_at_fermi_level_with_spin_orbit_per_eV_per_atom": 0.43, "dimensions_of_bonding": 3, "is_polar": false, "nearest_neighbours_Å": {"Y–Se": 2.89, "Y–Sb": 2.99, "Y–Te": 3.08}, "neighbours": {"Y1": "2 Se at 2.89 Å, 1 Sb at 3.00 Å and 3 Te (1 at 3.08 and 2 at 3.17 Å)", "Y2": "1 Se at 2.89 Å, 2 Sb at 2.99 Å and 3 Te (2 at 3.08 and 1 at 3.18 Å) [YSeTe₃, with angles of 86, 88, 92 and 178°]", "Sb": "6 Y (4 at 2.99 and 2 at 3.00 Å) [octahedron, angles 85 to 95°]", "Te1": "6 Y (4 at 3.17 and 2 at 3.18 Å)", "Te2": "6 Y at 3.08 Å", "Se": "6 Y at 2.89 Å"}, "shortest_distances_of_other_pairs_Å": {"Y–Y": 3.91}, "lowest_mixture_of_other_formulas": [{"formula": "Y2SbTe", "space_group": "R-3m", "share_of_atoms": 0.5, "formation_energy_eV_per_atom": -1.527, "structure_is_by_analogy": true}, {"formula": "Y2TeSe", "space_group": "P6_3/mmc", "share_of_atoms": 0.5, "formation_energy_eV_per_atom": -1.85, "structure_is_by_analogy": true}], "energy_above_that_mixture_meV_per_atom": 33}, "structure": {"cell": {"a": 7.39, "b": 4.265, "c": 7.484, "beta": 109.34}, "sites": [["Y", "2m", 0.269, 0, 0.7759], ["Y", "2n", 0.2551, 0.5, 0.2312], ["Sb", "1a", 0, 0, 0], ["Te", "1f", 0, 0.5, 0.5], ["Te", "1g", 0.5, 0, 0.5], ["Se", "1e", 0.5, 0.5, 0]], "relaxed_in": "r²SCAN+rVV10", "before_relaxation": {"source": "a calculated one from the Alexandria database", "space_group": "P2/m", "cell": {"a": 7.426, "b": 4.285, "c": 7.532, "beta": 109.14}, "sites": [["Y", "2m", 0.2704, 0, 0.777], ["Y", "2n", 0.2556, 0.5, 0.2307], ["Sb", "1a", 0, 0, 0], ["Te", "1f", 0, 0.5, 0.5], ["Te", "1g", 0.5, 0, 0.5], ["Se", "1e", 0.5, 0.5, 0]]}}, "notes_on_the_results": {"notes": ["Through its 3 Te and 2 Se, Y1 shares edges with 8 Y, and corners with 9 Y (Y–Se/Te–Y 88 to 180°). Through its 3 Te and 1 Se, Y2 shares edges with 5 Y, and corners with 10 Y (Y–Se/Te–Y 88 to 180°). That count leaves out Sb.", "The formation energy is relative to hcp Y (ferromagnetic in r²SCAN+rVV10, unlike the real metal; the moments lower that metal by about 40 meV per Y atom), rhombohedral Sb, trigonal Te and trigonal Se.", "No lower state came from starting with parallel spins."], "on_the_method": {"known_error": "On compounds with a large volume per atom in our tests, it missed measured formation enthalpies by 0.06 eV per atom and volumes by 1.7% on average. Its competing phases and elements may have used any of our builds. Put on one zero, their energies agreed within 0.13 meV per atom in nine of ten, but about one magnetic run in fifty ended in another state."}}, "run_times": {"relaxation_and_ground_state": ["The learned potential PET-MAD, first guess at the structure, which DFT may not use (8 atoms): 10 s on 4 vCPUs (AMD EPYC).", "r²SCAN+rVV10 single point, 2 runs (8 atoms): 11 s (128 k-points, light settings) and 12 s (48 k-points, spin-polarised) on 4 vCPUs (AMD EPYC).", "r²SCAN+rVV10 single point, 3 runs (8 atoms): from 7 s (128 k-points, spin-polarised, light settings) to 11 s (384 k-points) on 16 vCPUs (AMD EPYC), summing to 26 s.", "r²SCAN+rVV10 relaxation, 2 runs (8 atoms): 13 s (168 k-points, 5 steps) and 15 s (384 k-points, 4 steps) on 16 vCPUs (AMD EPYC).", "r²SCAN+rVV10 single point with band energies (8 atoms, 224 k-points, bands at 311 k-points): 14 s on 16 vCPUs (AMD EPYC).", "r²SCAN+rVV10 single point with density of states (8 atoms, 80 k-points, 640-point k-mesh for the density of states): 10 s on 16 vCPUs (AMD EPYC).", "r²SCAN+rVV10+SOC single point with density of states (8 atoms, 80 k-points, 640-point k-mesh for the density of states): 33 s on 16 vCPUs (AMD EPYC).", "Together these used 32 vCPU-minutes."]}}